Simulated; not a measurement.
{"property": "how strain changes a hop's barrier", "host": "wurtzite BeO", "formula": "BeO", "defect": "an interstitial Au", "symbol": "Au_i", "method": "Plane-wave PAW DFT, in a supercell of 224 sites with one k-point away from Γ, Gaussian smearing of 0.01 eV and no symmetry, at 0 K and without vibrations, dispersion or spin–orbit coupling. The starts are the lowest form and the highest saddle of the lowest path for long-range travel that a search with elastic bands had found in r²SCAN, without strain and with an older build. r²SCAN relaxed the atoms to 0.005 eV/Å without strain, and to 0.01 at each strain of the series. The saddle, to twice those forces, came from a minimum-mode search that tested its curvature and order once but not its ends, and was mostly followed by relaxations across that mode and our own Newton steps along it. HSE06 and PBEsol each moved the atoms again, without strain. Each method has its own lattice and elastic constants, and its cutoff's middle is 570 eV in r²SCAN, 510 eV in HSE06 and 510 eV in PBEsol. Each relaxed cell was searched for lower electronic states. A strained one starts from the unstrained structure and magnetic order, so another form may come lower under strain. Dipoles come from the stress less the perfect supercell's, averaged over the defect's own symmetry. Charged formation energies have Kumagai and Oba's correction, with r²SCAN's static permittivity and its slope in the strain. Their dipoles take the band edge's own slope, in place of the program's estimated offset. A barrier is a plain difference of energies.", "known_error": "This kind missed its check against measurements. The main methods missed five measured migration volumes, all small, by 93% of their mean size on average. Only one was in a host with a gap, germanium, where r²SCAN has the right sign but over twice the size. No saddle's anisotropy was checked. A migration volume can depend on the supercell's size, mostly in oxides and Ge. In r²SCAN a larger supercell changed 13 of 77 migration volumes by over 10% and 0.5 Å³, with a median of 19% among those. Ten of them were among the 32 in oxides, and two among the five in Ge.", "definitions": "Strain and stress are positive in tension. The conventional cell's a lies along x and its b in the plane of x and y, and tensors are listed as xx, yy, zz, yz, xz and xy. The elastic dipole is minus the formation energy's slope in the strain, with the atoms' chemical potentials fixed. The relaxation volume is that energy's slope in the pressure, where 1 Å³ is 6.24 meV/GPa. It's the crystal's change of volume at a fixed number of sites. An atom's listed neighbours are only its nearest, and may leave out bonds that are over about a tenth longer. A charged defect's values depend on where its electrons go, and have the Fermi level tied to the valence band's top unless they name the conduction band. Where a strain splits either edge, dipoles and slopes take its mean. The barrier is the saddle's energy over the lowest form's, which needn't lie beside it, and leaves out the defect's formation. The migration dipole is the saddle's less the mean over the lowest form's orientations, and a positive migration volume means that pressure raises the barrier. Under biaxial strain the crystal is a film on the named plane with a free face, and under uniaxial stress a bar along the named direction with free sides, both by linear elasticity. Slopes are for the printed orientation under each equivalent plane or direction. The series takes at each sign the one that lowers the energy most, as if the defect could turn, and does so for the form and the saddle separately, so it gives the easiest copy of this hop, which needn't be enough for long-range travel. The barrier's slopes hold only while a strain splits the lowest form's orientations by less than kT.", "notes": ["Another form lay within 0.15 eV of the lowest, and could fall below it under strain.", "This charge needn't be the stable one at a given Fermi level.", "Without strain, one such path runs only within one plane, or any equivalent one, and the search found none as low that spreads further.", "At a biaxial strain of -2% in r²SCAN, the lowest form may have changed its form, as an atom moved 0.32 Å.", "At a biaxial strain of -1% in r²SCAN, the lowest form may have changed its form, as an atom moved 0.28 Å and its energy is 29 meV higher than the stresses account for."], "host_crystal": {"space_group": "P6_3mc", "a_b_c_Å": {"r²SCAN": [2.691, 2.691, 4.371], "HSE06": [2.684, 2.684, 4.357], "PBEsol": [2.692, 2.692, 4.371]}, "volume_per_atom_Å3": {"r²SCAN": 6.85, "HSE06": 6.8, "PBEsol": 6.86}, "bulk_modulus_GPa": {"r²SCAN": 225, "HSE06": 228, "PBEsol": 217}, "elastic_constants_in_r²SCAN_GPa": {"C11": 462, "C12": 125, "C13": 87, "C33": 501, "C44": 149, "C66": 168}, "band_gap_eV": {"r²SCAN": 8.56, "HSE06": 9.65, "PBEsol": 7.52}, "gap_under_pressure_meV_per_GPa": {"r²SCAN": 49.3, "HSE06": 50.0, "PBEsol": 48.1}}, "lowest_form": {"charge": 1, "net_spin_μB": 0, "structure_in_r²SCAN": {"point_group_within_0.1_Å": "m", "in_words": "One Au lies between the sites, with 2 O at 1.88 to 1.96 Å, 2 Be at 2.07 to 2.22 Å and 2 Be at 2.48 Å. One Be lies between the sites, with 3 O at 1.56 to 1.61 Å, 2 Be at 2.04 Å and 1 Au at 2.07 Å. One O lies between the sites, with 2 Be at 1.53 Å and 1 Au at 1.88 Å. A site of Be, which in the perfect crystal has 4 neighbours at a mean 1.65 Å, is empty, with 2 O at 1.90 Å and 1 O at 2.09 Å from its middle. A site of O, which in the perfect crystal has 4 neighbours at a mean 1.65 Å, is empty, with 2 Be at 1.86 Å and 1 Be at 2.13 Å from its middle. The host's other largest moves are Be by 0.49 Å and O by 0.45 Å.", "nearest_atoms_Å": ["Be 0.42 -0.24 -1.76", "Au -0.57 0.33 -0.03", "O 0.30 -0.17 1.55", "Be 0.01 -1.68 1.64", "Be 1.46 0.83 1.64", "O 1.50 0.84 -1.43", "O 0.02 -1.71 -1.43", "O -0.04 0.03 -3.29", "O -1.78 1.03 -1.41", "Be 1.47 0.95 -3.05", "Be -0.08 -1.74 -3.05", "Be -1.81 1.04 1.67", "Be -1.52 2.51 -0.74", "Be -2.94 0.06 -0.74"]}, "Bader_charges_and_volumes_in_r²SCAN": "Au +0.22 e and 16.0 Å³; Be +1.73 e and 1.3 Å³; O -1.43 e and 10.1 Å³; the perfect host's Be +1.76 e and 1.4 Å³; the perfect host's O -1.76 e and 12.3 Å³", "elastic_dipole_eV": {"r²SCAN": [39.0, 31.7, 37.1, 1.1, -1.8, -6.4], "HSE06": [39.0, 31.8, 37.0, 1.0, -1.7, -6.2], "PBEsol": [36.4, 29.9, 36.0, 1.1, -1.8, -5.6]}, "relaxation_volume_Å3": {"r²SCAN": 25.6, "HSE06": 25.3, "PBEsol": 25.1}, "relaxation_volume_with_the_Fermi_level_at_the_conduction_band_Å3": {"r²SCAN": 33.5, "HSE06": 33.3, "PBEsol": 32.8}}, "saddle": {"charge": 1, "net_spin_μB": 0, "structure_in_r²SCAN": {"point_group_within_0.1_Å": "1", "in_words": "One Au lies between the sites, with 2 O at 1.97 to 1.98 Å, 3 Be at 2.09 to 2.22 Å, 1 O at 2.25 Å and 1 Be at 2.52 Å. One Be lies between the sites, with 4 O at 1.56 to 1.75 Å, 1 Be at 2.05 Å and 1 Au at 2.09 Å. A site of Be, which in the perfect crystal has 4 neighbours at a mean 1.65 Å, is empty, with 3 O at 1.80 to 1.91 Å and 1 O at 2.28 Å from its middle. The host's other largest moves are O by 0.64 Å, Be by 0.56 Å, Be by 0.53 Å and O by 0.52 Å.", "nearest_atoms_Å": ["Be -0.44 -0.02 -0.93", "Au 0.73 0.01 0.81", "O -1.74 -0.80 -0.57", "O -0.35 0.04 -2.59", "O -0.32 1.66 -0.60", "O 0.97 -1.05 -0.83", "O -0.45 0.03 2.40", "Be -1.81 -0.85 -2.21", "Be 0.75 -1.06 2.66", "Be 2.86 0.26 0.23", "O 2.74 0.20 1.79", "Be 1.06 2.40 0.09"]}, "Bader_charges_and_volumes_in_r²SCAN": "Au +0.19 e and 15.8 Å³; Be +1.74 e and 1.3 Å³", "elastic_dipole_eV": {"r²SCAN": [34.5, 32.4, 49.4, 0.4, 1.6, 4.4], "HSE06": [34.0, 31.7, 49.8, 0.3, 1.6, 3.9], "PBEsol": [32.7, 30.8, 47.1, 0.3, 1.7, 4.0]}, "relaxation_volume_Å3": {"r²SCAN": 27.6, "HSE06": 27.1, "PBEsol": 27.2}, "relaxation_volume_with_the_Fermi_level_at_the_conduction_band_Å3": {"r²SCAN": 35.5, "HSE06": 35.1, "PBEsol": 34.9}}, "hop": {"largest_moves_between_its_ends": "Au by (-1.5, 0.1, 0.1) Å, Be by (-0.9, -0.7, 0.0) Å and Be by (-0.2, 0.3, -1.0) Å", "barrier_eV": {"r²SCAN": 1.19, "HSE06": 1.13, "PBEsol": 1.13}, "migration_dipole_eV": {"r²SCAN": [-0.9, -3.0, 12.3, 0.4, 1.6, 4.4], "HSE06": [-1.4, -3.7, 12.9, 0.3, 1.6, 3.9], "PBEsol": [-0.4, -2.3, 11.2, 0.3, 1.7, 4.0]}, "migration_volume_Å3": {"r²SCAN": 2.0, "HSE06": 1.8, "PBEsol": 2.1}, "slopes_of_the_barrier": {"meV_per_%_of_biaxial_strain": {"(0 0 1)": {"r²SCAN": 82, "HSE06": 97, "PBEsol": 70}}, "meV_per_%_of_strain_under_uniaxial_stress": {"[1 0 0]": {"r²SCAN": 18, "HSE06": 22, "PBEsol": 14}, "[1 1 0]": {"r²SCAN": -10, "HSE06": 1, "PBEsol": -12}, "[0 1 0]": {"r²SCAN": 85, "HSE06": 86, "PBEsol": 76}}}, "classical_rates_with_an_assumed_prefactor_of_1e13_per_s": {"at_400_°C": {"log10_of_hops_per_s": {"r²SCAN": 4.1, "HSE06": 4.6, "PBEsol": 4.5}, "factor_at_1_GPa_of_pressure": {"r²SCAN": 0.81, "HSE06": 0.82, "PBEsol": 0.8}, "range_of_the_methods_in_decades": 0.5}}}, "agreement_of_the_methods": "Each of the defect's volumes and slopes has 3 methods. Of the 9 that aren't close to zero, they differ on the sign of 1 (the uniaxial slope for the barrier on [1 1 0]), and their range is a median 11% of the largest size.", "series_in_r²SCAN": {"hydrostatic_pressure": {"volume_change_%": [-1.5, 0.0, 1.5], "pressure_GPa": [3.47, 0.0, -3.27], "lowest_form": {"mean_distance_from_Au_to_its_2_nearest_O_Å": [1.915, 1.919, 1.923]}, "saddle": {"mean_distance_from_Au_to_its_2_nearest_O_Å": [1.968, 1.973, 1.977]}, "barrier_eV": [1.232, 1.189, 1.148]}, "biaxial_strain_on_(0 0 1)": {"strain_%": [-2.0, -1.0, 0.0, 1.0, 2.0], "stress_GPa": [-12.19, -5.82, 0.0, 5.32, 10.16], "volume_change_per_unit_strain": 1.65, "lowest_form": {"mean_distance_from_Au_to_its_2_nearest_O_Å": [1.914, 1.915, 1.919, 1.923, 1.927]}, "saddle": {"mean_distance_from_Au_to_its_2_nearest_O_Å": [2.012, 1.99, 1.973, 1.972, 1.992]}, "barrier_eV": [1.213, 1.139, 1.189, 1.273, 1.331]}, "uniaxial_stress_along_[1 0 0]_unless_another_is_named": {"strain_%": [-1.0, 0.0, 1.0], "stress_GPa": [-4.33, 0.0, 4.08], "volume_change_per_unit_strain": 0.62, "lowest_form": {"direction": ["[1 1 0]", null, "[1 0 0]"], "mean_distance_from_Au_to_its_2_nearest_O_Å": [1.915, 1.919, 1.919]}, "saddle": {"direction": ["[0 1 0]", null, "[1 1 0]"], "mean_distance_from_Au_to_its_2_nearest_O_Å": [1.969, 1.973, 1.963]}, "barrier_eV": [1.195, 1.189, 1.23]}}, "run_times": ["r²SCAN relaxation and search for lower states of the perfect supercell, in the DFT code (224 atoms): 176 s on 8 vCPUs (AMD EPYC).", "r²SCAN relaxation and search for lower states, in the DFT code (225 atoms): 188 s on 8 vCPUs (AMD EPYC 9755).", "r²SCAN relaxations and searches for lower states under strain of the perfect supercell, in the DFT code, 5 runs (224 atoms): 192 to 613 s each on 8 vCPUs (AMD EPYC).", "r²SCAN relaxations and searches for lower states under strain, in the DFT code (225 atoms): 1,547 s on 8 vCPUs (AMD EPYC 9755).", "r²SCAN saddle search and search for lower states, in the DFT code (225 atoms): 739 s on 8 vCPUs (AMD EPYC 9755).", "r²SCAN saddle searches and searches for lower states under strain, in the DFT code (225 atoms): 3,223 s on 8 vCPUs (AMD EPYC 9755).", "HSE06 relaxation and search for lower states of the perfect supercell, in the DFT code (224 atoms): 24 s on one H200.", "HSE06 relaxation and search for lower states, in the DFT code (225 atoms): 36 s on one H100.", "HSE06 saddle search and search for lower states, in the DFT code (225 atoms): 33 s on one H100.", "PBEsol relaxation and search for lower states of the perfect supercell, in the DFT code (224 atoms): 72 s on 8 vCPUs (AMD EPYC).", "PBEsol relaxation and search for lower states, in the DFT code (225 atoms): 100 s on 8 vCPUs (AMD EPYC 9755).", "PBEsol saddle search and search for lower states, in the DFT code (225 atoms): 113 s on 8 vCPUs (AMD EPYC 9755)."]}